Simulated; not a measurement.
{"formula": "FeNiIr4Ga2", "space_group": "P4/mmm", "property": "optical response and colour of a metal", "method": {"name": "r²SCAN", "program": "dft", "known_error": "In our tests on 21 metals, its reflectance near 633 nm missed the measured one by 4 percentage points in the median, but by 19 to 28 in copper, TiN and AuAl₂, and in an earlier test by 38 in VN."}, "notes": ["The spectrum is that of independent particles, without local fields or spin–orbit coupling. The free electrons' damping isn't calculated, but taken as 0.1 eV. The transitions between bands are smeared by 0.1 eV, and their lifetimes, which would smooth peaks and dips, are left out.", "A reflectance is a flat surface's at normal incidence, and the colour is that of its mirror reflection in daylight. They and ε are means over polarisations. The film is free-standing and has that mean ε, and the sunlight is AM1.5G. The sphere is far smaller than the wavelength, and a value for a range is a mean over photon energy.", "These are the figures of the magnetic order that is given, and can change much with that order. The plasma energy and colour can be far off if the moments are false.", "The lowest plasmon is taken as the first energy at which ε₁ rises through zero with an ε₂ under 2, or under 5 if that zero is sharp. The strongest peak of energy loss can lie far higher. Over 8 eV ε₁ often grazes zero, so the plasmon can be many eV wide, and another zero could have counted. Its energy hasn't been tested against measurement.", "The remaining notes are on the crystal's structure and ground state.", "r²SCAN puts the magnetic metals Cr, Fe and Co too low in energy beside many of their compounds, so one that has been made can seem unstable, most of all where that element is among its competing phases.", "r²SCAN can give a metal moments that are too large, or that the real one lacks, and can choose the wrong order."], "values": {"unscreened_plasma_energy_of_free_electrons_eV": 4.51, "least_unscreened_plasma_energy_over_polarisations_eV": 4.33, "polarisation_of_plasmon_and_onset": "none, as they are those of the mean ε", "lowest_plasmon_eV": 20.46, "interband_onset_eV": null, "reflectance_percent": {"450 nm": 58, "550 nm": 55, "633 nm": 56, "650 nm": 56}, "permittivity_at_633_nm": {"ε1": 7.9, "ε2": 28}, "interband_ε2": {"0.5 eV": 9.6, "0.75 eV": 14, "1 eV": 16, "1.25 eV": 22, "1.5 eV": 26, "2 eV": 27, "3 eV": 19, "5 eV": 8.1}, "colour_CIELAB": {"L*": 79, "a*": 1, "b*": -2, "C*": 3}, "sunlight_absorbed_by_an_opaque_piece_percent": 45, "daylight_through_a_10_nm_film_percent": 16, "width_of_hyperbolic_range_eV": 0.0, "absorption_of_a_small_sphere_in_water_um2_per_um3": {"400 to 700 nm": 10, "700 to 1350 nm": 3.5}, "mean_interband_ε2_from_800_to_2500_nm": 18}, "structure": {"cell": {"a": 4.241, "c": 5.978}, "sites": [["Fe", "1a", 0, 0, 0], ["Ni", "1d", 0.5, 0.5, 0.5], ["Ir", "4i", 0, 0.5, 0.251], ["Ga", "1b", 0, 0, 0.5], ["Ga", "1c", 0.5, 0.5, 0]], "relaxed_in": "r²SCAN", "starting_structure": "a calculated one from the Open Quantum Materials Database"}, "ground_state": {"method": "r²SCAN", "program": "dft", "energy_above_hull_meV_per_atom": 8, "magnetic_order": "ferromagnetic"}, "notes_on_the_results": {"notes": ["The free electrons' plasma energy is 4.51 eV (4.6 across c and 4.3 along c). The mean ε₁ first rises through zero at 0.77 eV, but with an ε₂ of 18 that is too damped to count as a plasmon. The lowest zero that is sharp, or has little loss, is the plasmon at 20.46 eV.", "Up to 8 eV, the mean ε₂ of the transitions between bands has local peaks of 30 at 1.8 eV and 7.4 at 6.8 eV. It is already over 1 at 0.3 eV, the lowest energy that is looked at, so no onset is given. A clear window, in which it stays under 1 just above the plasmon, is looked for only where the plasmon lies under 5 eV.", "The absorption of a small sphere of it in water has no strong, clear peak between 0.5 and 5 eV, but rises to 65 μm² per μm³ by 5 eV. The sphere's plasmon needs ε₁ near −3.5 and a small ε₂.", "From 2.61 eV to 2.69 eV, ε₁ is negative for one polarisation and positive for another. But to count as hyperbolic it has to be larger in size than ε₂ in both, and no such range is 0.05 eV wide. Within that stretch it comes nearest at 2.63 eV, where ε is 1.4 + 26i across c and −1.5 + 29i along c."]}, "run_times": {"this_property": ["r²SCAN single point with independent-particle optics (8 atoms, 810 k-points, 405-point k-mesh for the optics, 133 bands, k·p interpolation between the k-points, spin-polarised): 3.0 min on 4 vCPUs (AMD EPYC)."]}}